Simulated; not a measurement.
{"formula": "Fe2CuAl", "space_group": "F-43m", "property": "relaxed structure and formation energy", "method": {"name": "r²SCAN", "program": "dft", "known_error": "On magnetic metals in our tests, it missed measured formation enthalpies by 0.08 eV per atom and volumes by 2% on average. Its competing phases and elements may have used any of our builds. Put on one zero, their energies agreed within 0.13 meV per atom in nine of ten, but about one magnetic run in fifty ended in another state."}, "notes": ["A learned potential took the relaxation's first steps, and DFT finished it. No distortion of lower symmetry was looked for, except any that an order of spins or orbitals brings, so the crystal may be unstable against one.", "The hull is built from a list of measured and predicted phases of these elements, in the same method. Most of those were relaxed by a learned potential and then loosely by DFT, which in a few left the potential's cell as it was.", "In our tests the cohesive energies of 22 transition metals missed by 0.4 eV per atom on average, and a compound carries its elements' errors in proportion.", "The states at the Fermi level are averaged over about 0.1 eV.", "A label such as Fe1 counts that element's sites, in the structure's order.", "The formation energy is relative to ferromagnetic bcc Fe, fcc Cu and fcc Al.", "Our list of phases has no other structure of this formula, so none was compared.", "r²SCAN puts the magnetic metals Cr, Fe and Co too low in energy beside many of their compounds, so one that has been made can seem unstable, most of all where that element is among its competing phases. In our tests, the formation energies of CoSb, Co₂P, Zr₂Co, HfCo₂, FeGe, FeSi and Cr₃Si lay about 0.1 to 0.2 eV per atom above measured ones, but those of Pt's alloys with Cr or Fe (CrPt₃, FePt, FePt₃ and Fe₃Pt) lay about as far below.", "r²SCAN can give a metal moments that are too large, or that the real one lacks, and can choose the wrong order."], "structure": {"cell": {"a": 5.799}, "sites": [["Fe", "4a", 0, 0, 0], ["Fe", "4c", 0.25, 0.25, 0.25], ["Cu", "4b", 0.5, 0.5, 0.5], ["Al", "4d", 0.75, 0.75, 0.75]], "relaxed_in": "r²SCAN", "before_relaxation": {"source": "a calculated one from the Open Quantum Materials Database", "space_group": "F-43m", "cell": {"a": 5.766}, "sites": [["Fe", "4a", 0, 0, 0], ["Fe", "4c", 0.25, 0.25, 0.25], ["Cu", "4b", 0.5, 0.5, 0.5], ["Al", "4d", 0.75, 0.75, 0.75]]}}, "values": {"formation_energy_eV_per_atom": -0.111, "energy_above_hull_meV_per_atom": 81, "cohesive_energy_eV_per_atom": 4.31, "band_gap_eV": 0.0, "states_at_fermi_level_per_eV_per_atom": 0.47, "unenhanced_sommerfeld_coefficient_mJ_per_K2_per_mol_of_atoms": 1.1, "density_g_per_cm3": 6.89, "volume_Å3_per_atom": 12.19, "magnetic_order": "ferromagnetic", "kind_of_order_is_decided_in_this_method": true, "net_moment_μB_per_formula_unit": 5.02, "dimensions_of_bonding": 3, "is_polar": false, "nearest_neighbours_Å": {"Fe–Al": 2.51, "Fe–Cu": 2.51, "Fe–Fe": 2.51}, "neighbours": {"Fe1": "4 Fe at 2.51 Å, 4 Al at 2.51 Å and 6 Cu at 2.90 Å", "Fe2": "4 Cu at 2.51 Å, 4 Fe at 2.51 Å and 6 Al at 2.90 Å", "Cu": "10 Fe (4 at 2.51 and 6 at 2.90 Å) and 4 Al at 2.51 Å", "Al": "10 Fe (4 at 2.51 and 6 at 2.90 Å) and 4 Cu at 2.51 Å"}, "lowest_mixture_of_other_formulas": [{"formula": "Fe3Al", "space_group": "R-3m", "share_of_atoms": 0.667, "formation_energy_eV_per_atom": -0.188, "structure_is_from": "our own calculations"}, {"formula": "Cu3Al", "space_group": "Pmmn", "share_of_atoms": 0.333, "formation_energy_eV_per_atom": -0.199, "structure_is_from": "the Materials Project"}], "energy_above_that_mixture_meV_per_atom": 81}, "measured": ["Measured: saturation moment per atom 0.825 μB (polycrystal, 5 K, SQUID magnetometry at 5 T)."], "run_times": {"relaxation_and_ground_state": ["The learned potential PET-OMat, first guess at the structure, which DFT may not use (4 atoms): 7 s on 4 vCPUs (AMD EPYC).", "r²SCAN single point, 17 runs: from 8 s (4 atoms, 1,024 k-points, light settings) to 66 s (16 atoms, 256 k-points, spin-polarised, light settings) on 4 vCPUs (Intel Xeon), summing to 8.0 min.", "r²SCAN single point (16 atoms, 256 k-points, spin-polarised, light settings): 12 s on 16 vCPUs (AMD EPYC).", "r²SCAN relaxation (4 atoms, 9×9×9 k-mesh, spin-polarised, 5 steps): 17 s on 4 vCPUs (Intel Xeon).", "r²SCAN relaxation, 3 runs (spin-polarised): from 9 s (8 atoms, 500 k-points, 6 steps) to 16 s (8 atoms, 392 k-points, 6 steps) on 16 vCPUs (Intel Xeon), summing to 38 s.", "r²SCAN single point with band energies (4 atoms, 16×16×16 k-mesh, bands at 145 k-points, spin-polarised): 30 s on 4 vCPUs (Intel Xeon).", "Together these used 49 vCPU-minutes."]}}